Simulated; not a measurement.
{"fragment": "cyclo[CH(CH3)CH2CH2CH2CH2]", "formula": "C6H12", "face": "Rh(100)", "about": "Part of a network of reactions for the thermal atomic layer deposition of Rh on itself. The slab was cut from the crystal at rev-vdW-DF2's lattice (a = 3.811 Å), and is 7.6 Å thick, with its lowest 60% of atoms held. In rev-vdW-DF2 its surface energy is 14% above that of the lowest face that was tried, (111). In rev-vdW-DF2's tests of this slab with Cl, CO and an adatom, a finer k-mesh than the energies' moved an energy of adsorption by up to 0.01 eV (0.6%), a wider cell (where the site was the same) by 0.007 eV (0.4%), and more held layers by 0.02 eV (1.1%), where the percentages are of those energies' mean size.", "method": "Plane-wave PAW DFT. rev-vdW-DF2 made the structures and vibrations, from starts that learned potentials proposed, and r²SCAN+rVV10, optB88-vdW and RPBE are single points on those structures. optB88-vdW is close kin to rev-vdW-DF2, so their agreement shows little, and RPBE has no dispersion, so it binds large fragments too weakly. A star marks what is adsorbed. Each fragment is alone in its cell on a clean face, where a film that grows is crowded and rough. Energies are electronic, with no zero-point energy unless they say so. The slab is Rh80, with its lowest 48 atoms held, in a cell of 1.16 nm² by 25 Å, with a dipole correction. Its k-mesh is 2×2 shifted for structures and 3×3 for energies, which are extrapolated from a Gaussian smearing of 0.2 eV. Each energy had a search for lower electronic states. rev-vdW-DF2's also tested for a magnet, and the other methods have spin only where it found one. Free molecules and solids were relaxed in rev-vdW-DF2 too, in cells and meshes of their own, and each method has one cutoff for them and the slab. Atoms count as bonded within 1.22 times the sum of their covalent radii plus 0.1 Å, and hollows of different stacking aren't told apart. Wavenumbers are with the slab held still, so by the reduced mass the stretch of a bond to one of its atoms is too low, by up to about half where that atom is much the lighter.", "search": "The learned potential PET-MAD relaxed 112 starts, which were made by docking it at random sites. It then tried 96 changes to the lowest. Another learned potential relaxed 144 more starts. DFT relaxed 4 of the proposed structures.", "known_errors": ["Against 9 binding energies of H, O and small molecules on Ru, Rh and Ir, derived from measurements, the mean absolute error was 0.33 eV (29% of the mean size) in rev-vdW-DF2, 0.49 (43%) in r²SCAN+rVV10, 0.33 (29%) in optB88-vdW and 0.29 (25%) in RPBE. In rev-vdW-DF2, all of them were too strong. RPBE's error is mostly that of NH₃ and two alkanes, which it binds too weakly or not at all. In rev-vdW-DF2, 7 differences between them of over 0.2 eV (0.61 on average) were 25% off, and 100% had the right sign. So rev-vdW-DF2 missed our pass mark (0.2 eV and 25%, with differences under 50% off and 85% right in sign). Trends between faces are barely tested. No measured case had a halogen, a precursor or a large ligand, or was on Mo or a compound.", "A random 75 early fragments were searched again, about three times as hard and from another seed. In rev-vdW-DF2 that found a state over 0.1 eV lower (3% of a mean formation energy) in 6 of them, by at most 0.8 eV. The larger ones among them had had about 50 to 65 starts on PET-MAD, where later ones have 112."], "adsorption_energy_eV": {"reaction": "cyclo[CH(CH3)CH2CH2CH2CH2](g) → cyclo[CH(CH3)CH2CH2CH2CH2]*", "rev-vdW-DF2": -0.78, "r²SCAN+rVV10": -0.98, "optB88-vdW": -0.88, "RPBE": 0.32, "range": "1.30 eV, 176% of their mean size (0.20 eV without RPBE)", "signs": "differ, but only by RPBE's"}, "formation_energy_eV": {"reaction": "6 CH4(g) → cyclo[CH(CH3)CH2CH2CH2CH2]* + 6 H2(g)", "rev-vdW-DF2": 3.22, "r²SCAN+rVV10": 3.57, "optB88-vdW": 3.14, "RPBE": 5.17, "range": "2.03 eV, 54% of their mean size (0.43 eV without RPBE)", "signs": "agree"}, "desorption": {"about": "Whole, by detailed balance with an ideal gas, assuming that every collision sticks with no barrier, on 15 sites a nm². It may react sooner. The adsorbate's atoms vibrate harmonically on a rigid slab, with imaginary modes and those under 50 cm⁻¹ raised to that, which understates the entropy of what is loosely bound.", "°C": [200, 300, 400], "rev-vdW-DF2_zero_point_change_on_adsorbing_eV": -0.09, "free_energy_of_adsorption_at_10_Pa_eV": {"rev-vdW-DF2": [0.4, 0.65, 0.9], "r²SCAN+rVV10": [0.2, 0.45, 0.7], "optB88-vdW": [0.3, 0.55, 0.8]}, "log10_rate_constant_per_s": {"rev-vdW-DF2": [8.2, 9.6, 10.6], "r²SCAN+rVV10": [6.1, 7.9, 9.1], "optB88-vdW": [7.1, 8.7, 9.9], "range": [2.1, 1.7, 1.5]}, "unbound_at_this_structure_or_too_weakly_bound_for_a_rate_in": ["RPBE"]}, "in_rev-vdW-DF2": {"bonded": "H to 1 Rh", "bonds_to_the_slab_Å": {"H6–Rh(s)": [2.01]}, "own_bonds_Å": {"C1–C5": 1.52, "C5–H6": 1.14, "C5–C7": 1.54, "C7–C10": 1.55, "C10–C13": 1.54, "C5–C16": 1.53, "C13–C16": 1.53}, "bader_charge_e": 0.03, "bader_charges_e": {"C1": 0.02, "C5": 0.05, "C7": 0.02, "C10": 0.03, "C13": 0.03, "C16": 0.04}, "work_function_eV": {"clean": 5.37, "with_it": 4.73}, "d_band_centre_of_the_bonded_atoms_when_clean_eV": -1.69, "largest_move_of_a_slab_atom_Å": 0.02, "wavenumbers_cm-1": "36 39 58 83 96 100 121 217 241 301 425 520 593 722 779 829 868 882 895 923 959 976 1013 1076 1104 1137 1144 1166 1195 1209 1228 1241 1246 1277 1305 1358 1379 1396 1408 1427 1433 1440 2452 2620 2748 2767 2907 2918 2941 2973 2976 2980 2994 2997", "poses_and_their_eV_above_it_on_the_structures_mesh": [["H to 1 Rh", 0.0], ["no bond to the slab", 0.0]], "structure_Å": "C1 0.00 0.00 3.65; H2 1.06 -0.25 3.52; H3 -0.59 -0.76 3.12; H4 -0.24 -0.07 4.72; C5 -0.31 1.39 3.13; H6 -0.03 1.40 2.02; C7 -1.78 1.83 3.23; H8 -2.23 1.42 4.15; H9 -2.38 1.41 2.39; C10 -1.77 3.37 3.24; H11 -2.31 3.77 4.12; H12 -2.30 3.79 2.35; C13 -0.29 3.79 3.25; H14 0.05 4.01 2.20; H15 -0.09 4.70 3.82; C16 0.46 2.55 3.75; H17 0.39 2.48 4.85; H18 1.53 2.55 3.48; Rh(s) 0.12 1.33 0.01"}, "run_times": ["a search for a fragment's poses with the learned potential PET-MAD (98 atoms): 893 s on 16 vCPUs (AMD EPYC).", "relaxations with a learned potential, and not DFT (98 atoms): 30 s on one shared H100.", "rev-vdW-DF2 relaxation of a slab, 5 runs (80 to 98 atoms): 67 to 469 s each on 16 vCPUs (AMD EPYC, Intel Xeon).", "rev-vdW-DF2 single point on a slab, with a search for lower electronic states, 3 runs (80 to 98 atoms): 36 to 509 s each on 16 vCPUs (AMD EPYC).", "r²SCAN+rVV10 single point on a slab, with a search for lower electronic states, 2 runs (80 to 98 atoms): 157 to 517 s each on 16 vCPUs (AMD EPYC, Intel Xeon).", "optB88-vdW single point on a slab, with a search for lower electronic states, 2 runs (80 to 98 atoms): 88 to 129 s each on 16 vCPUs (AMD EPYC, Intel Xeon).", "RPBE single point on a slab, with a search for lower electronic states, 2 runs (80 to 98 atoms): 133 to 153 s each on 16 vCPUs (Intel Xeon).", "rev-vdW-DF2 force constants of an adsorbate by finite differences in the DFT code, 3 runs (98 atoms): 771 to 1,666 s each on 16 vCPUs (AMD EPYC, Intel Xeon)."]}